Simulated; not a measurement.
{"formula": "CsMoO2F3", "space_group": "Imma", "property": "effective masses", "method": {"name": "r²SCAN without spin–orbit coupling or phonons, as the bare bands' conductivity masses, averaged over each edge's carriers at 300 K", "program": "The DFT code and BoltzTraP2 26.3.1"}, "notes": ["A carrier's mass is the harmonic mean over directions.", "The distance to the next band is the least at one k-point, among the states within 0.1 eV of the edge.", "Values are capped at 50 mₑ. A heavier mass is only rough, and the interpolation's noise can make it far too light.", "Coordinates of k are in the reciprocal axes of the conventional cell.", "The remaining notes are on the crystal's structure and ground state.", "In a wide-gap oxide of Ti, V, Nb, Ta, Mo or W, the gap in r²SCAN is typically 0 to 15% below the measured edge of absorption, by our tests."], "caution": "Some of these results are doubtful; see the notes after them.", "values": {"electron_mass_mₑ": 4.1, "electron_masses_by_direction_mₑ": {"along b": 2.7, "along a": 3.0, "along c": 37}, "electron_density_of_states_mass_mₑ": 6.2, "effective_density_of_conduction_states_at_300_K_per_cm3": 3.9e+20, "conduction_bottom_at": "zone-boundary point k = (0, 0.5, 0.5)", "distance_to_the_next_conduction_band_eV": 0.04, "hole_mass_mₑ": 5.4, "hole_masses_by_direction_mₑ": {"along a": 1.9, "along c": 28, "along b": "over 50"}, "hole_density_of_states_mass_mₑ": 8.7, "effective_density_of_valence_states_at_300_K_per_cm3": 6.4e+20, "valence_top_at": "zone-boundary point k = (0, 0, 1)", "distance_to_the_next_valence_band_eV": 0.14}, "structure": {"cell": {"a": 5.615, "b": 6.411, "c": 14.268}, "sites": [["Cs", "4e", 0, 0.25, 0.6299], ["Mo", "4e", 0, 0.25, 0.135], ["O", "8i", 0.2355, 0.25, 0.0605], ["F", "4c", 0.25, 0.25, 0.25], ["F", "8h", 0, 0.0394, 0.8333]], "relaxed_in": "r²SCAN", "starting_structure": "a measured one from the Crystallography Open Database"}, "ground_state": {"method": "r²SCAN", "program": "dft", "energy_above_hull_meV_per_atom": 0, "magnetic_order": "none"}, "notes_on_the_results": {"notes": ["Holes, whose edge lies at the zone-boundary point k = (0, 0, 1): 1.95 mₑ along a, 28.1 along c and 140 along b, with a harmonic mean of 5.40. Their density-of-states mass, with all bands and valleys, is 8.70 mₑ. At the edge's own wavevector, the next band lies 0.28 eV lower. Among the states within 0.1 eV of the edge, that vertical distance falls to about 0.14 eV."], "on_the_method": {"known_error": "We have no test on bands as narrow as its electrons' and holes', whose masses depend strongly on the functional, and whose real carriers often hop as small polarons."}}, "run_times": {"this_property": ["r²SCAN single point with band energies, 2 runs (14 atoms, 32 k-points): 6 s (bands at 1 k-point) and 8 s (bands at 40 k-points) on 4 vCPUs (AMD EPYC).", "r²SCAN single point with band energies, 4 runs (14 atoms, 32 k-points): from 8 s (bands at 84 k-points) to 19 s (bands at 320 k-points) on 16 vCPUs (AMD EPYC), summing to 56 s.", "BoltzTraP2, band interpolation and Boltzmann transport (14 atoms, 7 bands, 329 irreducible k-points): 5 s on 4 vCPUs (Intel Xeon).", "Together these used 16 vCPU-minutes."]}}